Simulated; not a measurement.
{"formula": "In2BrCl", "space_group": "Amm2", "property": "refractive index and optical absorption", "method": {"name": "r²SCAN+rVV10 by independent particles, moved to HSE06's gap, without excitons, local fields, phonons or spin–orbit coupling", "program": "dft", "known_error": "In our tests on 54 crystals with direct gaps over 1.2 eV, it missed the refractive index measured below the gap by 3% on average, while Abbe numbers were about a quarter too high, and absorption near the edge was often only half the measured."}, "notes": ["Local fields would lower the index and the absorption most for light polarised perpendicular to its layers. In our tests on four layered semiconductors, that index less the one within the layers was 0.2 to 0.6 too high, so a large birefringence may be half the real one, and a small one many times too small or of the wrong sign.", "The onsets share the error of HSE06's gap. In our tests on 31 oxides and halides of Zn, Cd, Ga, In, Ge, Sn or Sb, HSE06's gap was nearly always narrower than the measured one, by 0.55 eV on average.", "Coordinates of k are in the reciprocal axes of the conventional cell."], "caution": "Some of these results are doubtful; see the notes after them.", "values": {"refractive_index_at_long_wavelengths": 2.63, "electronic_permittivity": 6.93, "refractive_index_at_589_nm": 3.04, "refractive_index_at_589_nm_by_polarisation": {"along a": 3.38, "along b": 2.73, "along c": 3.0}, "birefringence_at_long_wavelengths": 0.314, "birefringence_at_589_nm": 0.653, "abbe_number": null, "onset_of_direct_absorption_at_1_per_μm_eV": 1.85, "onset_above_band_gap_eV": 0.57, "onset_of_direct_absorption_at_10_per_μm_eV": 2.71, "direct_absorption_at_589_nm_per_μm": 4.3, "efficiency_of_an_ideal_solar_cell_0.5_μm_thick_by_direct_absorption_percent": 17.5}, "structure": {"cell": {"a": 4.474, "b": 4.395, "c": 12.1}, "sites": [["In", "2a", 0, 0, 0], ["In", "2b", 0.5, 0, 0.212], ["Br", "2a", 0, 0, 0.7558], ["Cl", "2b", 0.5, 0, 0.4452]], "relaxed_in": "r²SCAN+rVV10", "starting_structure": "a calculated one from the Open Quantum Materials Database"}, "ground_state": {"method": "r²SCAN+rVV10", "program": "dft", "energy_above_hull_meV_per_atom": 11, "magnetic_order": "none"}, "notes_on_the_results": {"notes": ["Every transition is moved up by 0.29 eV, which makes the least direct gap 1.69 eV, as in HSE06. The band gap in HSE06 is 1.28 eV, and without phonons nothing is absorbed between the two.", "The transition across r²SCAN+rVV10's least direct gap, at a point near k = (0, 0.46, 0), is weak: its Kane energy 2|p|²/m is 0.57 eV, as a mean over polarisations (0.00 along a, 0.19 along b and 1.5 along c). The first transition at that point whose mean Kane energy is 1 eV or more lies 1.18 eV higher.", "Some polarisation reaches 1 per μm at 1.72 eV, and at 2.54 eV all of them do, a spread of 0.82 eV. By axis, it is first reached at 1.87 eV along a, 2.54 eV along b and 1.72 eV along c.", "Up to 9 eV, the mean ε₂, smoothed by 0.1 eV, has peaks of 12 at 3.6 eV and 8.3 at 5.3 eV.", "Light of 589 nm lies above the direct gap, so the index there is the real part of a complex one, which we haven't tested and which can change fast with the wavelength. The mean index rises by 0.1849 from 656 to 486 nm, for an Abbe number of 11.1, which doesn't count, since the crystal absorbs at or near those wavelengths.", "Sunlight (AM1.5G) offers 36.4 mA/cm² above the band gap of 1.28 eV, of which a film 500 nm thick on a mirror, with no reflection at its front, absorbs 19.7 by direct transitions. With only the radiative loss of a perfect absorber with that gap, a film's efficiency would be 17.5%. With so indirect a gap a real film also absorbs with a phonon's help, as silicon does, and could be far more efficient.", "Spin–orbit coupling, which is left out, narrows the band gap by 0.05 eV, and may move the onsets by as much.", "The remaining notes are on the crystal's structure and ground state.", "At its size, the gap in r²SCAN+rVV10 is typically 20 to 40% too narrow, by our tests, and can be under half the real one."]}, "run_times": {"this_property": ["HSE06 single point with band energies (4 atoms, 144 k-points, bands at 4 k-points): 28 s on 16 vCPUs (Intel Xeon).", "r²SCAN+rVV10 single point with independent-particle optics (4 atoms, 160 k-points, 80-point k-mesh for the optics, 42 bands, k·p interpolation between the k-points): 20 s on 4 vCPUs (AMD EPYC).", "r²SCAN+rVV10 single point with independent-particle optics (4 atoms, 160 k-points, 1 k-point for the optics, 8 empty bands): 26 s on 4 vCPUs (Intel Xeon).", "Together these used 11 vCPU-minutes."]}}